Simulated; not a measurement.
{"formula": "ScHfZnAl", "space_group": "F-43m", "property": "optical response and colour of a metal", "method": {"name": "r²SCAN", "program": "dft", "known_error": "In our tests on 21 metals, its reflectance near 633 nm missed the measured one by 4 percentage points in the median, but by 19 to 28 in copper, TiN and AuAl₂, and in an earlier test by 38 in VN."}, "notes": ["The spectrum is that of independent particles, without local fields or spin–orbit coupling. The free electrons' damping isn't calculated, but taken as 0.1 eV. The transitions between bands are smeared by 0.1 eV, and their lifetimes, which would smooth peaks and dips, are left out.", "A reflectance is a flat surface's at normal incidence, and the colour is that of its mirror reflection in daylight. They and ε are means over polarisations. The film is free-standing and has that mean ε, and the sunlight is AM1.5G. The sphere is far smaller than the wavelength, and a value for a range is a mean over photon energy.", "The lowest plasmon is taken as the first energy at which ε₁ rises through zero with an ε₂ under 2, or under 5 if that zero is sharp. The strongest peak of energy loss can lie far higher."], "structure": {"cell": {"a": 6.652}, "sites": [["Sc", "4a", 0, 0, 0], ["Hf", "4b", 0.5, 0.5, 0.5], ["Zn", "4c", 0.25, 0.25, 0.25], ["Al", "4d", 0.75, 0.75, 0.75]], "relaxed_in": "r²SCAN", "starting_structure": "a calculated one from the Alexandria database"}, "values": {"unscreened_plasma_energy_of_free_electrons_eV": 2.86, "lowest_plasmon_eV": 5.38, "interband_onset_eV": null, "reflectance_percent": {"450 nm": 54, "550 nm": 55, "633 nm": 58, "650 nm": 58}, "permittivity_at_633_nm": {"ε1": -0.76, "ε2": 25}, "interband_ε2": {"0.5 eV": 30, "0.75 eV": 27, "1 eV": 35, "1.25 eV": 34, "1.5 eV": 30, "2 eV": 24, "3 eV": 14, "5 eV": 5.7}, "plasmonic_quality_−ε1/ε2_at_633_nm": 0.03, "colour_CIELAB": {"L*": 79, "a*": 2, "b*": 1, "C*": 3}, "sunlight_absorbed_by_an_opaque_piece_percent": 43, "daylight_through_a_10_nm_film_percent": 21, "absorption_of_a_small_sphere_in_water_um2_per_um3": {"400 to 700 nm": 14, "700 to 1350 nm": 4.0}, "mean_interband_ε2_from_800_to_2500_nm": 32}, "ground_state": {"method": "r²SCAN", "program": "dft", "energy_above_hull_meV_per_atom": 107, "magnetic_order": "none"}, "notes_on_the_results": {"notes": ["The mean ε₁ first rises through zero at 0.51 eV, but with an ε₂ of 36 that is too damped to count as a plasmon. The lowest zero that is sharp, or has little loss, is the plasmon at 5.38 eV.", "Up to 8 eV, the mean ε₂ of the transitions between bands has local peaks of 37 at 1.1 eV and 9.0 at 7.1 eV. It is already over 1 at 0.3 eV, the lowest energy that is looked at, so no onset is given. A clear window, in which it stays under 1 just above the plasmon, is looked for only where the plasmon lies under 5 eV.", "The absorption of a small sphere of it in water has no strong, clear peak between 0.5 and 5 eV, but rises to 93 μm² per μm³ by 5 eV. The sphere's plasmon needs ε₁ near −3.5 and a small ε₂."]}, "run_times": {"this_property": ["r²SCAN single point with independent-particle optics (4 atoms, 9×9×9 k-mesh, 60 bands, k·p interpolation between the k-points): 31 s on 4 vCPUs (Intel Xeon)."]}}